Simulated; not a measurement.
{"film": "amorphous Ga–Zn oxide (Ga:Zn = 5:1)", "defect": "an oxygen vacancy", "method": "Plane-wave PAW DFT in VASP 6.6.1, with the potentials In_d, Ga_d_GW, Zn, O and H, at 450 eV, in a periodic amorphous cell of about 72 metal atoms, made self-consistent at the one k-point (¼, ¼, ¼). Each run begins with a rough one in PBEsol, which in a charged cell gives a BRMIX warning, as it starts from neutral atoms. Every run is a single point at a structure that r²SCAN relaxed in our DFT code, in a cell that a learned potential had quenched. A defect's structure is a minimum from a search about one site. It needn't be the lowest there, nor its charge the stable one. The cell has one defect for about 100 O, and a uniform background cancels any charge. Its O are matched to the perfect film's by the least movement, which also names any vacant site, and a distance from the defect is from the nearest of that site and its H. r²SCAN and LAK are meta-GGAs, and HSE06 is a screened hybrid. A quadrupole coupling, as NMR sees it, is C_Q = eQV_zz/h, where V_zz is the largest principal value in size of the electric field gradient at the nucleus, with the atoms at rest and no spin. η is that tensor's asymmetry, from 0 to 1, and near 1 the sign of C_Q means little. Q is 2.85783 for ²H, −25.58 for ¹⁷O, 772 for ¹¹⁵In, 107 for ⁷¹Ga and 122 for ⁶⁷Zn, in mb (Pyykkö, Mol. Phys. 116, 1328, 2018), the last good to 8%. The cores are frozen, so their polarisation is left out. The atoms described are any H, any hydroxyl's O, the nearest metal to any H on metal and, where electrons are trapped, the nearby metal or pair of metals whose spheres gain most s electrons in r²SCAN. Beside an H, those must also match the metals that hold the electrons in our DFT code. If that leaves no O or no metal, the most changed one is added, which is that within 4 Å whose 1s level the defect moves most, up or down. In, Ga and Zn count as bonded to O within 2.65, 2.35 and 2.5 Å, and to H within 2.45, 2.2 and 2.25, and H to O within 1.3.", "film's_making": "The film is modelled by 8 cubic, periodic and stoichiometric cells of 174 atoms, with no surface and no hydrogen of their own. A learned potential cooled each from a melt, at 10 K/ps from 1,900 to 700 K, at no pressure. r²SCAN relaxed the cells to zero pressure, though a cube keeps a shear stress of about 1 GPa, and aged them: it put a vacancy (neutral, and +2) or a proton at each O, or a hydride beside each metal atom, relaxed, undid that and relaxed again, and kept any form that was over 0.04 eV lower with no O–O or metal–metal bond. A wider search can still find lower ones. A sputtered or ALD film isn't made so, and its structure may differ.", "known_errors": "Against PySCF's r²SCAN with all electrons in 11 small molecules, the gradients at In, Ga and Zn were on average 10 to 12% too small with the usual potentials, and 2 to 4% with semicore ones, which free the next s and p shells. With either they were about 4% too small at O, and 3% too large at H. In four cells of amorphous InGaZnO₄, semicore potentials raised In's by 10%, Ga's by 9% and Zn's by 4%. No value here is corrected for that. In five defects' cells with the usual potentials, a cutoff of 600 eV or four k-points moved an element's in r²SCAN by under 1% on average. No larger cell was tried, and no second code has repeated a film.", "lab_check": "Against seven measured couplings of Zn, Ga and O in crystalline oxides and hydroxides, r²SCAN's median miss was 20%, which misses our bar of 15%, LAK's 20% and HSE06's 18%. r²SCAN's were 20 to 26% too small at three Ga, 43% at the one Zn, and up to 17% too large at three O. With semicore potentials, which we tried afterwards, its median miss was 18%. We found none at In or H, or in a film.", "series": "Quadrupole couplings: oxygen vacancies in amorphous Ga–Zn oxide (Ga:Zn = 5:1)", "cell": {"name": "cell 8, site 132", "atoms_with_no_defect": "Ga60 Zn12 O102", "side_Å": 12.8, "film's_density_g/cm³": 5.2}, "charge": "+2", "metals_about_the_vacant_site_in_the_perfect_film": "Ga2Zn", "atoms_within_4_Å_of_the_defect_or_described_below,_by_their_numbers_in_this_cell,_xyz_in_Å": "the vacant site: 0.00 0.00 0.00; Ga 11: 0.98 0.29 1.29; O 130: 0.68 -1.43 0.60; O 96: 1.02 1.91 0.40; Ga 39: -0.88 -2.18 0.04; O 81: -2.35 0.17 -1.40; O 138: -0.14 0.78 2.69; Zn 67: -1.40 1.92 -1.54; O 112: 0.46 1.76 -2.19; O 74: -1.11 -2.24 -1.78; O 135: -2.49 -1.77 0.80; Ga 33: 2.11 2.28 -1.33; O 155: 2.66 0.23 2.07; O 98: 3.20 0.79 -0.99; Ga 46: 0.69 0.49 -3.46; Ga 41: -3.56 -0.60 -0.19; O 114: 1.88 -0.83 -3.03; Ga 10: -2.16 -1.07 -2.88; Ga 50: 2.23 -2.97 0.73; Zn 68: -1.10 2.51 2.61; O 166: 3.11 -2.16 -0.70; Ga 5: 1.46 3.50 1.25", "nuclei": [{"nucleus": "¹⁷O of atom 112", "is": "the most changed O within 4 Å", "neighbours_(and_how_many_O_each_metal_has)": "Ga at 1.81 Å (4 O), Ga at 1.93 Å (5 O), Zn at 1.97 Å (4 O)", "from_the_defect_Å": 2.85, "in_the_perfect_film": "Ga at 1.79 Å (4 O), Ga at 1.93 Å (5 O), Zn at 2.00 Å (4 O)", "moved_from_there_Å": 0.13, "in_the_perfect_film_in_r²SCAN": {"C_Q_MHz": 5.67, "η": 0.43}, "C_Q_MHz": {"r²SCAN": 6.43, "LAK": 5.97, "HSE06": 6.61}, "η": {"r²SCAN": 0.08, "LAK": 0.09, "HSE06": 0.09}}, {"nucleus": "⁷¹Ga of atom 39", "is": "the most changed metal within 4 Å", "neighbours": "O at 1.82, 1.83, 1.84 and 1.93 Å; nearest metal Ga at 3.05 Å", "from_the_defect_Å": 2.35, "in_the_perfect_film": "O at 1.81, 1.84, 1.85 and 1.86 Å; nearest metal Ga at 3.09 Å", "moved_from_there_Å": 0.53, "in_the_perfect_film_in_r²SCAN": {"C_Q_MHz": -9.6, "η": 0.85}, "C_Q_MHz": {"r²SCAN": 22.6, "LAK": 22.7, "HSE06": 23.3}, "η": {"r²SCAN": 0.43, "LAK": 0.43, "HSE06": 0.44}}], "other_atoms_within_4_Å": {"columns": "the atom (and its neighbours), its distance from the defect in Å, C_Q in MHz in the perfect film in r²SCAN, the same here in r²SCAN, LAK and HSE06, and η here in r²SCAN", "rows": ["Ga 11 (4 O) 1.65 -15.5 -10.2 -10.2 -10.6 0.35", "O 130 (Ga3) 1.69 4.85 6.69 6.26 6.89 0.60", "O 96 (Ga3) 2.20 3.67 4.77 4.47 4.92 0.79", "O 81 (Ga2Zn) 2.74 5.55 5.69 5.39 5.83 0.30", "O 138 (Ga2Zn) 2.80 5.67 5.93 5.54 6.09 0.16", "Zn 67 (4 O) 2.83 23.2 29.5 30.2 30.0 0.21", "O 74 (Ga3) 3.07 4.73 4.44 4.12 4.63 0.27", "O 135 (Ga3) 3.16 5.18 5.70 5.29 5.92 0.32", "Ga 33 (5 O) 3.38 6.8 5.6 5.7 5.7 0.54", "O 155 (Ga2Zn) 3.38 4.48 4.55 4.24 4.71 0.79", "O 98 (Ga2Zn) 3.44 5.92 6.00 5.61 6.21 0.53", "Ga 46 (4 O) 3.56 -19.7 19.4 19.5 20.2 0.58", "Ga 41 (4 O) 3.61 11.5 -11.1 -11.2 -11.6 0.45", "O 114 (Ga3) 3.66 4.77 4.82 4.45 4.99 0.39", "Ga 10 (5 O) 3.76 6.6 -13.7 -13.8 -14.0 0.97", "Ga 50 (5 O) 3.78 20.5 -30.2 -30.6 -31.4 0.15", "Zn 68 (4 O) 3.79 13.3 11.0 11.0 11.1 0.71", "O 166 (Ga4, was Ga3) 3.85 2.56 2.18 2.03 2.25 0.77", "Ga 5 (4 O, was 5 O) 3.99 -20.1 32.1 32.0 33.5 0.71"]}, "run_times": ["r²SCAN ground state, with core levels and field gradients, in VASP, 2 runs (173 to 174 atoms): 723 to 838 s each on 16 vCPUs (Intel Xeon).", "LAK ground state, with core levels and field gradients, in VASP (173 atoms): 578 s on 16 vCPUs (AMD EPYC).", "HSE06 ground state, with core levels and field gradients, in VASP (173 atoms): 3,927 s on 16 vCPUs (Intel Xeon)."]}